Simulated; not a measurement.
{"title": "Selective deposition: H₂ [hydrogen] on what MoCl₅ [molybdenum pentachloride] leaves on methylated amorphous SiO₂ (a model of SiOCH), with 2.8 Si–CH₃ and 1.4 OH per nm²", "notation": "A star marks what is bound to the surface. Where an atom is called the face's, it may be the fragment's.", "series": [{"series": "Selective deposition: H₂ [hydrogen] on what MoCl₅ [molybdenum pentachloride] leaves on each surface", "what_changes": "the surface"}, {"series": "Selective deposition: H₂ [hydrogen] on what each precursor leaves on methylated amorphous SiO₂ (a model of SiOCH), with 2.8 Si–CH₃ and 1.4 OH per nm²", "what_changes": "the precursor"}, {"series": "Selective deposition: each co-reactant on what MoCl₅ [molybdenum pentachloride] leaves on methylated amorphous SiO₂ (a model of SiOCH), with 2.8 Si–CH₃ and 1.4 OH per nm²", "what_changes": "the co-reactant"}], "method": {"slab": "The slab was cut from a glass that the learned potential PET-MAD-S 1.6 quenched from the melt, and that r²SCAN+rVV10 relaxed to zero stress. Its lower part is held, and the cut bonds there are capped with H or OH. That potential chose which silanols to condense, and CH₃ then took the place of four of the six OH that were left. One OH lies in the open, and the other is sheltered, on a Si that also bears a CH₃. r²SCAN+rVV10 relaxed that, and found none of a learned potential's annealed forms lower. It carries the product of the fastest first reaction that was found, O–H* + MoCl₅ → O–MoCl₄* + HCl. For this record DFT relaxed all but the 34 held atoms of the slab's 113 (MoSi₂₉C₄H₁₉O₅₆Cl₄), in a periodic cell of 12.05 by 12.04 Å at 91° (1.45 nm²) that is 27.5 Å high.", "dft": "Plane-wave PAW DFT, with a cutoff of 540 eV (around which the plane waves fade out), the Γ point alone, Gaussian smearing of 0.01 eV and a dipole correction. Each gas is one molecule in a box, at the same cutoff. Structures were converged on r²SCAN+rVV10's own forces, to 0.03 eV/Å unless a doubt says otherwise, by our optimiser, in which a learned potential only chooses the next point. Each energy is then a single point with a search for lower electronic states, magnetic ones included. The values in HSE06-D3(BJ), optB88-vdW and rev-vdW-DF2 are such single points on r²SCAN+rVV10's structures, and not those methods' own minima or saddles. ωB97M-V was run only where r²SCAN+rVV10 gives the slab a gap of over 1.2 eV in all the states concerned.", "search_for_poses": "The bound state is the lowest unreacted one that the searches for reactions met, so only places near the reacting sites were tried.", "search_for_reactions": "The sorts of reaction were chosen by rule, from the molecule's groups and the face's sites. Each was searched with the potential PET-MAD (PET-MAD-S 1.6, learned from r²SCAN without spin), with D3(BJ) added, from many docked starts at a few sites of each kind, by climbing from half-made bonds and by driving them. A second search with a learned potential proposed further paths. DFT followed the likeliest paths of the likeliest sorts, going by their tops and by how firmly their products are held. A product is its own path's, where one was joined, and a lower one may lie at another site. No barrier was searched for between the gas, the bound state and a path's own start. A lower path, or another reaction altogether, may exist.", "warnings": "The optimiser's points go through the program's interface for dynamics, which can warn of a trajectory's energy whenever the search jumps to an unrelated structure. A real change of electronic state at a given structure shows against its single point, and is then listed as a doubt.", "states": "All of these are r²SCAN+rVV10's, unless a key names another method. An atom's number is its place in the cell, and a bonded neighbour is any atom within about 1.3 times the sum of the covalent radii, which at a saddle can be a mere contact. An imaginary wavenumber is from DFT's curvature along a direction that the optimiser's model gave, so its size is a lower limit. Atoms' moments are Hirshfeld's. A slab's gap and edges are those of the whole thin slab at its k-points, surface states and underside included, so they aren't the material's own. Where a molecule has no bound empty level, its LUMO is a state of its box. The dipole is the whole cell's, and is positive where its positive end is on top. Positions are those of the molecule and the atoms that hold it, with the vacuum along +z."}, "known_errors": ["This method's transition states missed our check against measurements: r²SCAN+rVV10 put 18 of 19, mostly of small molecules on silicon and metals, lower against the gas than experiments do, and was off by 0.38 eV on average (76% of their mean size, or 3.7 decades in a rate at 250 °C), and rev-vdW-DF2 by 0.30 eV (59%). A second check judged r²SCAN+rVV10's mean errors by pass marks that we fixed beforehand. Its measurements are mostly of small molecules, and its desorptions mostly of weakly bound ones, near 200 K. The 55 free-energy barriers to desorption from metals were 22% off, mostly too high, which passes, but is no better than guessing one value for all (rev-vdW-DF2 was 30% off, mostly too low, and misses). Without Au and Ag r²SCAN+rVV10's error is 32%, which would miss. The 31 on bare oxides and graphite were 18% off, which passes (rev-vdW-DF2 was 29% off, and misses). The 20 prefactors of desorption were 1.5 decades off, mostly too high, which only just passes, but is no better than guessing one value for all. The 16 free-energy barriers to a first reaction on metals were 26% off, mostly too low, which misses (rev-vdW-DF2 was 26% off, mostly too low, and misses). The 14 free-energy barriers to a layer's decomposition on metals were 51% off, mostly too high, which misses, and is no better than guessing one value for all (rev-vdW-DF2 was 50% off, and misses). The worst was four times too high, in a perfect layer that left its fragments no free site, and 3 more layers gave no value. The 10 chances that a precursor reacts at a collision were 4.2 decades off, too high in 8, which misses, and is no better than guessing one value for all (rev-vdW-DF2 was 4.0 decades off, too high in 8, and misses). About half of those references are our estimates from the dose that saturates a face, whereas the calculation is for its best site. The 12 chances that H₂ or CH₄ reacts at a collision with a metal were 1.6 decades off, too high in 12, which passes (rev-vdW-DF2 was 1.0 decades off, too high in 10, and passes). The 43 full layers' densities were 27% off, which misses. On metals the outcome was right for 42 of 43 molecules that react on heating, and 18 of 27 that leave whole, which misses. Another 5 of its slowest cases hadn't ended. No rate was checked for a precursor of Mo, Ru or Hf, on a native oxide, or for any precursor on a layer.", "In r²SCAN+rVV10, 39 bound states moved by 0.02 eV on average (1% of the binding), and by 0.2 eV at most. The tops of 34 fastest reactions moved by 0.11 eV (11% of the barrier): four were lower by 0.1 to 0.5 eV, and three were higher, the worst by 0.8 and 1.2 eV. Once a slower reaction's top fell by 0.5 eV, which made it the fastest. Both searches share their potentials and their rules for sites, so they can miss the same path.", "Outside the rates, energies are electronic ones, extrapolated to no smearing, with no zero-point, thermal or entropy terms and no spin–orbit coupling. They hold for this slab and coverage, and the slab's size wasn't varied for this case.", "The face is one ideal slab, without steps, defects or impurities other than any that its description names, and it carries one such molecule in each cell.", "These are calculated steps on ideal slabs, and no forecast of whether or where a film grows, even where the methods agree. A rule that we built on such steps called 22 of 50 published cases of selective deposition rightly (44%), where always saying “no selectivity” gets 25.", "The SiOCH slab may not be in its lowest form. "], "doubts": ["This is one patch of 1.5 nm² of one glass, whose sites differ from each other and from other patches'. It has strained small rings, and hollows about 5 Å deep. Its methyls are all on top, where a real low-k film also has them inside, and often pores."], "binding": {"reference": "The binding counts from another form of the surface, 0.06 eV below the prepared one in r²SCAN+rVV10, which was met in this search, so that the surface's own rearrangement isn't taken for binding. “The surface alone” below is that form, whose levels and dipole can differ from the prepared one's.", "value": {"quantity": "adsorption energy, which is negative where it binds. With its sign turned it's the barrier to desorption, if none lies in the way of adsorption", "eV": {"r²SCAN+rVV10": -0.03, "HSE06-D3(BJ)": -0.05, "optB88-vdW": -0.04, "rev-vdW-DF2": -0.03}, "agreement": "The slab's 4 methods with dispersion agree on the sign, and span 0.02 eV."}, "held_by": "no bond or hydrogen bond, going by distances", "shortest_distances_Å": {"its H to the face's Cl": 3.24}, "states": {"the surface alone": {"bonded_neighbours_Å": {"Mo109": "O106 1.80, Cl112 2.24, Cl113 2.25, Cl110 2.32, Cl111 2.33", "Cl110": "Mo109 2.32"}, "bader_charges_e": {"Mo109": 2.23, "Cl110": -0.49}, "moments_muB": {"cell": 1.0, "Mo109": 0.77}, "gap_eV": {"r²SCAN+rVV10": 0.86, "HSE06-D3(BJ)": 2.07}, "band_edges_from_the_vacuum_eV": {"r²SCAN+rVV10": {"highest_filled": -6.34, "lowest_empty": -5.48}, "HSE06-D3(BJ)": {"highest_filled": -7.25, "lowest_empty": -5.17}}, "dipole_e_Å": -0.53}, "the free molecule": {"bonded_neighbours_Å": {"H114": "H115 0.74"}, "bader_charges_e": {"H114": 0.0}, "homo_lumo_gap_eV": {"r²SCAN+rVV10": 10.91, "HSE06-D3(BJ)": 11.49}}, "the bound molecule": {"bonded_neighbours_Å": {"Mo109": "O106 1.80, Cl112 2.24, Cl113 2.25, Cl110 2.32, Cl111 2.33", "Cl110": "Mo109 2.32", "H114": "H115 0.74"}, "bader_charges_e": {"Mo109": 2.23, "Cl110": -0.49, "H114": 0.01, "sum over the atoms from the gas": 0.0}, "moments_muB": {"cell": 1.0, "Mo109": 0.77}, "gap_eV": {"r²SCAN+rVV10": 0.86, "HSE06-D3(BJ)": 2.07}, "dipole_e_Å": -0.53}}, "vibrations": {"method": "r²SCAN+rVV10, harmonic, with imaginary wavenumbers written as negative", "moving_atoms": "H2", "zero_point_energy_less_the_reactants_eV": 0.03, "wavenumbers_per_cm": [4406, 195, 148, 120, 62, 57]}, "positions_Å": "O106 11.23 0.91 15.75; Mo109 11.93 0.40 17.33; Cl110 14.10 0.67 16.57; Cl111 9.80 0.06 18.22; Cl112 12.38 -1.76 17.74; Cl113 12.32 1.94 18.92; H114 15.08 -0.29 19.51; H115 14.90 -0.44 20.21"}, "reactions": [{"sort": "transfer of its hydrogen to the fragment's Cl", "equation": "MoCl₄* + H₂ → MoHCl₃* + HCl", "outcome": "DFT joined no sound path from the reactants to the product. Nor did it find a saddle near the proposed top.", "doubts": ["Some of these results are doubtful; see the notes after them."], "reference": "Its energies count from another form of the surface, 0.06 eV below the prepared one in r²SCAN+rVV10.", "values": [{"quantity": "barrier, from the bound molecule to the constrained top", "eV": {"r²SCAN+rVV10": 0.77, "HSE06-D3(BJ)": 0.61, "optB88-vdW": 0.84, "rev-vdW-DF2": 0.81}, "agreement": "The slab's 4 methods with dispersion span 0.23 eV, or 30% of r²SCAN+rVV10's value."}, {"quantity": "energy of the constrained top, from the reactants apart", "eV": {"r²SCAN+rVV10": 0.74, "HSE06-D3(BJ)": 0.56, "optB88-vdW": 0.79, "rev-vdW-DF2": 0.78}, "agreement": "The slab's 4 methods with dispersion agree on the sign, and span 0.23 eV, or 31% of r²SCAN+rVV10's value."}, {"quantity": "reaction energy with the by-product in the gas, from the reactants apart", "eV": {"r²SCAN+rVV10": 0.86, "HSE06-D3(BJ)": 0.68, "optB88-vdW": 0.96, "rev-vdW-DF2": 0.87}, "agreement": "The slab's 4 methods with dispersion agree on the sign, and span 0.28 eV, or 33% of r²SCAN+rVV10's value."}], "notes": ["The search met a form of the surface 0.06 eV below the one that it began from, and energies count from the lower. A state that doesn't share that form may be too high by about as much."], "states": [{"state": "the constrained top", "lengths_Å": {"H115–Cl111": 1.3, "Mo109–H114": 1.72, "H114–H115": 1.62, "Mo109–Cl111": 3.6}, "bonded_neighbours_Å": {"Mo109": "H114 1.72, O106 1.80, Cl110 2.26, Cl112 2.28, Cl113 2.29", "Cl111": "H115 1.30", "H114": "Mo109 1.72", "H115": "Cl111 1.30"}, "bader_charges_e": {"Mo109": 2.09, "Cl111": -0.33, "H114": -0.25, "H115": 0.31}, "moments_muB": {"cell": 1.0, "Mo109": 0.79}, "gap_eV": {"r²SCAN+rVV10": 1.31, "HSE06-D3(BJ)": 2.54}, "dipole_e_Å": -0.45}, {"state": "the surface after the step", "is": "a minimum", "lengths_Å": {"Mo109–H114": 1.66}, "bonded_neighbours_Å": {"Mo109": "H114 1.66, O106 1.81, Cl111 2.27, Cl112 2.28, Cl113 2.29", "H114": "Mo109 1.66"}, "bader_charges_e": {"Mo109": 2.06, "H114": -0.19}, "moments_muB": {"cell": 1.0, "Mo109": 0.79}, "gap_eV": {"r²SCAN+rVV10": 1.26, "HSE06-D3(BJ)": 2.51}, "band_edges_from_the_vacuum_eV": {"r²SCAN+rVV10": {"highest_filled": -6.05, "lowest_empty": -4.79}, "HSE06-D3(BJ)": {"highest_filled": -6.91, "lowest_empty": -4.4}}, "dipole_e_Å": -0.58}], "positions_Å": {"the constrained top": "O106 11.28 0.87 15.76; Mo109 12.07 0.96 17.38; Cl110 13.71 2.49 17.57; Cl111 10.03 -2.02 17.39; Cl112 13.62 -0.71 17.33; Cl113 10.63 2.29 18.57; H114 11.59 -0.05 18.70; H115 10.81 -1.39 18.23", "the surface after the step": "O106 11.18 0.85 15.80; Mo109 11.04 0.43 17.56; Cl111 9.05 -0.25 18.40; Cl112 11.80 -1.72 17.59; Cl113 10.75 2.47 18.55; H114 12.43 0.58 18.46"}, "notes_on_the_results": {"doubts": ["Its top is no saddle, but a structure on the way that stands in for one, so it's rough."]}}], "rates": {"about": "Rates are by transition-state theory, from each named method's energies on r²SCAN+rVV10's structures, with a value for each temperature. The spread is the range of the methods' logarithms. rev-vdW-DF2 and optB88-vdW are close kin, so their agreement shows little. Gases are ideal, with their translation, rigid rotation, symmetry number and spin. Calculated vibrations are r²SCAN+rVV10's harmonic ones, of the whole molecule and of the surface's light atoms that it engages. A small imaginary one counts as real, and any under 50 cm⁻¹ is raised to that. Estimated vibrations come from a rule of ours, which turns a gas's rigid motions into soft vibrations and is fitted to calculated ones, so their prefactors are only typical ones. On 919 calculated states, most of them outside that fit, it misses the free energy's thermal part by 12% on average (about 13-fold in a rate at 280 °C), and by far more with bulky ligands, so it's shifted to match a like calculated state where there is one. Where H₂ meets a precursor's fragment, the estimate for a top or an added product is instead the median of the like calculated ones, which misses those by 7% on average. Every site is taken to cover 0.2 nm², to match the calculated one, to ignore its neighbours and to trap each molecule that strikes it while it's empty. Desorption follows from that by detailed balance. “At once” marks a constant over kT/h, about 10¹³ s⁻¹, where this theory fails and no spread is given. A reaction's rate is how fast an unreacted site is converted for good, if that were its only reaction. A product can fall back until its by-product leaves, or until a further step uses it up, which is assumed to take a second. Only the time that a site spends unreacted is counted, so a rate can exceed that step's. The rate includes the wait for a molecule, so it can't exceed the collisions, and methods that all reach that limit may still differ on the barrier. Tunnelling, other conformers and a weakly bound molecule's free gliding are left out, so the spread isn't the whole error. These are single steps on an ideal face, and not rates of growth.", "celsius": [150, 250, 350, 450], "gas_pressure_Pa": 10, "log10_collisions_with_a_site_per_second": [5.3, 5.2, 5.2, 5.1], "the_whole_molecule": {"vibrations": "calculated", "entropy_of_adsorption_J_per_mol_K_at_250_C_and_1_bar": -53, "desorption": {"log10_prefactor_per_second_at_250_C": 11.8, "log10_rate_constant_per_second": {"r²SCAN+rVV10": [12.5, 12.3, 12.2, 12.1], "rev-vdW-DF2": [12.4, 12.3, 12.2, 12.1], "optB88-vdW": [12.3, 12.2, 12.1, 12.1], "HSE06-D3(BJ)": [12.3, 12.2, 12.1, 12.0], "spread": [0.2, 0.1, 0.1, 0.1]}}, "log10_share_of_sites_taken_if_it_did_not_react": {"r²SCAN+rVV10": [-7.2, -7.1, -7.1, -7.0], "rev-vdW-DF2": [-7.2, -7.1, -7.1, -7.0], "optB88-vdW": [-7.1, -7.0, -7.0, -6.9], "HSE06-D3(BJ)": [-7.0, -7.0, -6.9, -6.9], "spread": [0.2, 0.1, 0.2, 0.1]}}, "reactions": [{"equation": "MoCl₄* + H₂ → MoHCl₃* + HCl", "note": "A constrained structure stands in for its transition state, so its rate is rough.", "vibrations": "calculated and estimated", "over_its_transition_state_from_the_bound_molecule": {"log10_prefactor_per_second_at_250_C": 9.3, "arrhenius_activation_energy_eV_at_250_C": {"r²SCAN+rVV10": 0.75, "rev-vdW-DF2": 0.78, "optB88-vdW": 0.81, "HSE06-D3(BJ)": 0.58}, "log10_rate_constant_per_second": {"r²SCAN+rVV10": [0.4, 2.1, 3.3, 4.1], "rev-vdW-DF2": [0.0, 1.8, 3.0, 3.8], "optB88-vdW": [-0.3, 1.5, 2.8, 3.7], "HSE06-D3(BJ)": [2.4, 3.7, 4.6, 5.2], "spread": [2.7, 2.2, 1.8, 1.5]}}, "log10_chance_that_a_colliding_molecule_reacts_before_it_leaves": {"r²SCAN+rVV10": [-12.0, -10.2, -9.0, -8.0], "rev-vdW-DF2": [-12.5, -10.6, -9.3, -8.3], "optB88-vdW": [-12.7, -10.7, -9.4, -8.4], "HSE06-D3(BJ)": [-9.9, -8.5, -7.5, -6.8], "spread": [2.8, 2.2, 1.9, 1.6]}, "log10_rate_per_site_per_second": {"r²SCAN+rVV10": [-6.8, -5.0, -3.8, -2.9], "rev-vdW-DF2": [-7.2, -5.4, -4.1, -3.2], "optB88-vdW": [-7.4, -5.5, -4.2, -3.3], "HSE06-D3(BJ)": [-4.7, -3.3, -2.3, -1.7], "spread": [2.7, 2.2, 1.9, 1.6]}}]}, "notes_on_the_results": {"doubts": ["The fragment is taken as given. By r²SCAN+rVV10 at 250 °C and 10 Pa it forms at 10^0.8 s⁻¹ for each site."]}, "run_times": ["r²SCAN+rVV10 relaxation, with the learned potential PET-MAD choosing the steps, 6 runs (113 to 115 atoms): 168 to 618 s each on 16 vCPUs (AMD EPYC, Intel Xeon).", "r²SCAN+rVV10 single point, with a search for lower electronic states, 7 runs (113 to 115 atoms): 106 to 338 s each on 16 vCPUs (AMD EPYC, Intel Xeon).", "r²SCAN+rVV10 relaxation of a molecule in the DFT code, with the learned potential PET-MAD choosing the steps, 2 runs (2 atoms): 13 to 43 s each on 8 vCPUs (AMD EPYC, Intel Xeon).", "r²SCAN+rVV10 single point of a molecule in the DFT code, with a search for lower electronic states, 2 runs (2 atoms): 18 to 19 s each on 8 vCPUs (AMD EPYC, Intel Xeon).", "search for the step's paths with the learned potential PET-MAD and D3(BJ) (115 atoms): 4,073 s on 16 vCPUs (AMD EPYC).", "first guesses at the step's saddles with the learned potential PET-MAD and D3(BJ) (115 atoms): 576 s on 16 vCPUs (AMD EPYC).", "searches for saddles and their ends with a learned potential, and not DFT, 3 runs (115 atoms): 35 to 53 s each on one shared H100.", "turning groups about their bonds, with no energies: 3 s on 4 vCPUs (Intel Xeon).", "checks of the proposed structures with the learned potential PET-MAD and D3(BJ) (115 atoms): 212 s on 8 vCPUs (Intel Xeon).", "r²SCAN+rVV10 search for saddles and their ends in the DFT code, with the learned potential PET-MAD choosing the steps (115 atoms): 22,480 s on 32 vCPUs (Intel Xeon).", "search for the lowest product with the learned potential PET-MAD and D3(BJ) (115 atoms): 503 s on 16 vCPUs (AMD EPYC).", "r²SCAN+rVV10 search near a path's top in the DFT code, with the learned potential PET-MAD choosing the steps (115 atoms): 665 s on 16 vCPUs (Intel Xeon).", "rev-vdW-DF2 single point, with a search for lower electronic states, 4 runs (113 to 115 atoms): 74 to 83 s each on 16 vCPUs (AMD EPYC).", "optB88-vdW single point, with a search for lower electronic states, 4 runs (113 to 115 atoms): 130 to 223 s each on 16 vCPUs (Intel Xeon).", "HSE06-D3(BJ) single point, with a search for lower electronic states, 4 runs (113 to 115 atoms): 363 to 1,022 s each on 16 vCPUs (AMD EPYC, Intel Xeon).", "ωB97M-V single point, with a search for lower electronic states (115 atoms): 818 s on 16 vCPUs (AMD EPYC).", "anneals by molecular dynamics, and relaxations with a learned potential, and not DFT (113 atoms): 62 s on one shared H100.", "rev-vdW-DF2 single point of a molecule in the DFT code, with a search for lower electronic states, 2 runs (2 atoms): 10 to 34 s each on 8 vCPUs (AMD EPYC, Intel Xeon).", "optB88-vdW single point of a molecule in the DFT code, with a search for lower electronic states, 2 runs (2 atoms): 10 to 34 s each on 8 vCPUs (AMD EPYC, Intel Xeon).", "HSE06-D3(BJ) single point of a molecule in the DFT code, with a search for lower electronic states, 2 runs (2 atoms): 9 to 31 s each on 8 vCPUs (AMD EPYC, Intel Xeon).", "r²SCAN+rVV10 force constants by finite differences in the DFT code, 3 runs (113 to 115 atoms): 415 to 744 s each on 16 vCPUs (Intel Xeon).", "r²SCAN+rVV10 force constants by finite differences in the DFT code, 2 runs (2 atoms): 25 to 89 s each on 8 vCPUs (AMD EPYC, Intel Xeon)."]}